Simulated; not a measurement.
{"material": "Al(001) on Mo₂C(110) (ζ-Fe₂N structure)", "family": "metal films on ceramics with which they would react", "design": {"metal": "Al(001)", "substrate": "Mo2C(110)"}, "interface": "Al(001) on Mo₂C(110) (ζ-Fe₂N structure)", "metal_structure": "fcc", "model": "A clean film on a clean face, at 0 K. It is strained to a common cell with at least six of its atoms to a layer, and never to a smaller one or a multiple of that, even where the two lattices match, so it usually meets the face at many different sites. The work of adhesion is the work to part them, or twice the metal's surface energy if that is less. The contact angle follows from it by the Young–Dupré equation.", "method": "r²SCAN+rVV10 with PAW at 450 eV, in the DFT code. The learned potential PET-MAD searched for the face's reconstruction and the film's placing, and DFT relaxed the lowest that it found, with the ceramic's lower half held and the film's outer layers rigid. There is no dipole correction. Each material's crystal and surface energy, and an insulator's band edges, were calculated once beforehand, and aren't among this design's timed runs.", "check_against_measurements": {"summary": "This method failed its check. On 45 pairs that would react, changes in the work of adhesion were 1.3 J/m² from those of liquid drops, mostly read at second hand, where 0.45 was allowed and predicting none gives 0.94. Under half of the large changes had the right sign. The drops' works were divided by 0.78, for temperature. A real drop lies on the products of its reaction, while this film lies on the unreacted crystal. The angle was not scored, and the height and any barrier are unchecked.", "properties": {}}, "known_limit": "The work to part is the strained film's, while the metal's surface energy is the unstrained one. The contact angle, the cap on the work of adhesion and any interface energy therefore mix the two, and may be biased where the strain changes the film's area by over 5%, as it does in this cell. The size of that bias wasn't calculated.", "caution": "Some of these results are doubtful; see the notes after them.", "work_of_adhesion_J_per_m2": 2.39, "work_to_part_J_per_m2": 3.83, "work_to_part_before_sides_relax_J_per_m2": 5.43, "work_to_part_by_PET_MAD_J_per_m2": 3.53, "given_back_as_sides_relax_J_per_m2": {"film": 1.0, "ceramic": 0.6}, "contact_angle_degrees": 0, "metal_surface_energy_J_per_m2": 1.2, "ceramic_surface_energy_mean_of_both_faces_J_per_m2": 3.33, "first_layer_above_highest_ceramic_atom_angstrom": 1.47, "first_layer_to_nearest_ceramic_atom": {"Al–Mo": {"least_angstrom": 2.61, "mean_angstrom": 2.74, "film_atoms": 16, "film_atoms_near_the_least": 16, "near_means_within_angstrom": 0.35}, "Al–C": {"least_angstrom": 2.08, "mean_angstrom": 3.03, "film_atoms": 16, "film_atoms_near_the_least": 6, "near_means_within_angstrom": 0.35}}, "in_the_top_angstrom_of_a_cell_of_the_bare_face": "4 Mo and 2 C", "area_angstrom2": 119.5, "film_principal_strains": [-0.0229, -0.0394], "angle_as_laid_between_film_shortest_in_plane_bond_and_face_shortest_repeat_degrees": 44.5, "k_mesh": [3, 2, 1], "crystals": ["Mo₂C is indexed in Pbcn, with a = 4.718 Å, b = 6.040 Å, c = 5.197 Å, as DFT relaxed it. It started from the Materials Project's entry mp-1552, which PET-MAD relaxed first."], "structure_relaxed_by_PET_MAD": {"cell_angstrom": [[-7.664, 0.0, 0.0], [0.0, -15.592, 0.0], [0.0, 0.0, 29.3]], "elements": ["Mo", "Mo", "Mo", "Mo", "Mo", "Mo", "Mo", "Mo", "Mo", "Mo", "Mo", "Mo", "C", "C", "C", "C", "C", "C", "C", "C", "C", "C", "C", "C", "Mo", "Mo", "Mo", "Mo", "Mo", "Mo", "Mo", "Mo", "Mo", "Mo", "Mo", "Mo", "Mo", "Mo", "Mo", "Mo", "Mo", "Mo", "Mo", "Mo", "Mo", "Mo", "Mo", "Mo", "C", "C", "C", "C", "C", "C", "C", "C", "C", "C", "C", "C", "Mo", "Mo", "Mo", "Mo", "Mo", "Mo", "Mo", "Mo", "Mo", "Mo", "Mo", "Mo", "Mo", "Mo", "Mo", "Mo", "Mo", "Mo", "Mo", "Mo", "Mo", "Mo", "Mo", "Mo", "C", "C", "C", "C", "C", "C", "C", "C", "C", "C", "C", "C", "Mo", "Mo", "Mo", "Mo", "Mo", "Mo", "Mo", "Mo", "Mo", "Mo", "Mo", "Mo", "Al", "Al", "Al", "Al", "Al", "Al", "Al", "Al", "Al", "Al", "Al", "Al", "Al", "Al", "Al", "Al", "Al", "Al", "Al", "Al", "Al", "Al", "Al", "Al", "Al", "Al", "Al", "Al", "Al", "Al", "Al", "Al", "Al", "Al", "Al", "Al", "Al", "Al", "Al", "Al", "Al", "Al", "Al", "Al", "Al", "Al", "Al", "Al", "Al", "Al", "Al", "Al", "Al", "Al", "Al", "Al", "Al", "Al", "Al", "Al", "Al", "Al", "Al", "Al"], "positions_angstrom": [[-3.366, -8.186, 5.5], [-3.366, -2.988, 5.5], [-3.366, -13.383, 5.5], [-7.199, -10.007, 5.5], [-7.199, -4.809, 5.5], [-7.199, -15.204, 5.5], [-0.824, -7.283, 6.356], [-0.824, -2.085, 6.356], [-0.824, -12.48, 6.356], [-4.656, -5.712, 6.356], [-4.656, -0.514, 6.356], [-4.656, -10.909, 6.356], [-2.696, -6.386, 5.951], [-2.696, -1.188, 5.951], [-2.696, -11.583, 5.951], [-6.528, -6.607, 5.952], [-6.528, -1.41, 5.952], [-6.528, -11.805, 5.952], [-0.053, -9.089, 7.166], [-0.053, -3.892, 7.166], [-0.053, -14.287, 7.166], [-3.885, -9.102, 7.166], [-3.885, -3.905, 7.166], [-3.885, -14.3, 7.166], [-1.97, -10.02, 7.127], [-1.97, -4.823, 7.127], [-1.97, -15.218, 7.127], [-5.802, -8.171, 7.127], [-5.802, -2.974, 7.127], [-5.802, -13.369, 7.127], [-6.932, -5.63, 8.102], [-6.932, -0.432, 8.102], [-6.932, -10.827, 8.102], [-3.101, -7.365, 8.102], [-3.101, -2.167, 8.102], [-3.101, -12.562, 8.102], [-0.57, -8.189, 8.992], [-0.57, -2.992, 8.992], [-0.57, -13.386, 8.992], [-4.404, -10.002, 8.992], [-4.404, -4.805, 8.992], [-4.404, -15.2, 8.992], [-5.556, -7.382, 9.909], [-5.556, -2.185, 9.909], [-5.556, -12.58, 9.909], [-1.724, -5.612, 9.909], [-1.724, -0.414, 9.909], [-1.724, -10.809, 9.909], [-7.485, -6.497, 9.95], [-7.485, -1.299, 9.95], [-7.485, -11.694, 9.95], [-3.652, -6.497, 9.95], [-3.652, -1.299, 9.95], [-3.652, -11.694, 9.95], [-4.809, -9.096, 10.855], [-4.816, -3.894, 10.863], [-4.812, -14.293, 10.861], [-0.977, -9.1, 10.858], [-0.982, -3.898, 10.861], [-0.978, -14.296, 10.859], [-6.732, -9.998, 10.905], [-6.738, -4.799, 10.914], [-6.735, -15.195, 10.91], [-2.899, -8.197, 10.903], [-2.907, -2.996, 10.912], [-2.902, -13.396, 10.904], [-4.064, -5.595, 11.802], [-4.073, -0.402, 11.816], [-4.064, -10.796, 11.805], [-0.234, -7.4, 11.807], [-0.238, -2.197, 11.811], [-0.231, -12.598, 11.808], [-5.28, -8.186, 12.708], [-5.295, -2.985, 12.728], [-5.284, -13.388, 12.723], [-1.456, -10.012, 12.716], [-1.47, -4.806, 12.717], [-1.461, -15.205, 12.719], [-6.48, -5.591, 13.671], [-6.488, -0.403, 13.683], [-6.466, -10.801, 13.655], [-2.648, -7.397, 13.662], [-2.661, -2.204, 13.677], [-2.636, -12.595, 13.657], [-4.567, -6.477, 13.678], [-4.572, -1.287, 13.706], [-4.548, -11.684, 13.688], [-0.731, -6.511, 13.676], [-0.743, -1.319, 13.688], [-0.718, -11.709, 13.687], [-1.853, -9.104, 14.555], [-1.883, -3.913, 14.568], [-1.867, -14.296, 14.556], [-5.686, -9.092, 14.539], [-5.716, -3.876, 14.568], [-5.694, -14.279, 14.564], [-7.614, -8.232, 14.552], [-7.654, -3.027, 14.603], [-7.615, -13.418, 14.594], [-3.772, -9.977, 14.589], [-3.815, -4.767, 14.591], [-3.795, -15.173, 14.59], [-1.146, -5.597, 15.542], [-1.182, -0.377, 15.549], [-1.134, -10.778, 15.553], [-4.97, -7.431, 15.538], [-5.017, -2.208, 15.593], [-4.965, -12.605, 15.56], [-9.881, -13.318, 16.353], [-7.179, -12.432, 17.167], [-7.376, -17.67, 17.104], [-6.128, -15.224, 16.383], [-4.4, -13.469, 17.962], [-10.99, -10.897, 17.175], [-8.635, -20.907, 18.133], [-6.198, -20.353, 16.403], [-5.008, -18.358, 18.214], [-11.075, -16.151, 17.145], [-8.193, -25.353, 17.916], [-7.175, -22.874, 17.057], [-3.483, -21.269, 17.064], [-10.053, -18.636, 16.414], [-6.015, -25.643, 16.343], [-9.968, -23.738, 16.366], [-9.79, -13.545, 19.662], [-7.896, -11.542, 19.826], [-9.598, -17.13, 19.601], [-8.442, -15.183, 18.021], [-6.522, -13.864, 19.487], [-4.041, -11.561, 19.816], [-10.575, -22.233, 19.534], [-7.579, -19.122, 19.66], [-6.672, -16.588, 19.51], [-4.135, -15.527, 19.694], [-10.232, -24.911, 19.518], [-7.839, -23.12, 19.684], [-5.618, -21.082, 19.384], [-3.033, -19.572, 19.375], [-5.978, -25.197, 19.703], [-4.634, -23.622, 18.07], [-7.834, -13.468, 21.805], [-5.918, -11.519, 21.805], [-7.834, -17.366, 21.805], [-5.918, -15.417, 21.805], [-4.002, -13.468, 21.805], [-9.75, -11.519, 21.805], [-7.834, -21.264, 21.805], [-5.918, -19.315, 21.805], [-4.002, -17.366, 21.805], [-9.75, -15.417, 21.805], [-7.834, -25.163, 21.805], [-5.918, -23.214, 21.805], [-4.002, -21.264, 21.805], [-9.75, -19.315, 21.805], [-4.002, -25.163, 21.805], [-9.75, -23.214, 21.805], [-9.75, -13.468, 23.8], [-7.834, -11.519, 23.8], [-9.75, -17.366, 23.8], [-7.834, -15.417, 23.8], [-5.918, -13.468, 23.8], [-4.002, -11.519, 23.8], [-9.75, -21.264, 23.8], [-7.834, -19.315, 23.8], [-5.918, -17.366, 23.8], [-4.002, -15.417, 23.8], [-9.75, -25.163, 23.8], [-7.834, -23.214, 23.8], [-5.918, -21.264, 23.8], [-4.002, -19.315, 23.8], [-5.918, -25.163, 23.8], [-4.002, -23.214, 23.8]]}, "structure_relaxed_by_DFT": {"cell_angstrom": [[-7.664, 0.0, 0.0], [0.0, -15.592, 0.0], [0.0, 0.0, 29.3]], "elements": ["Mo", "Mo", "Mo", "Mo", "Mo", "Mo", "Mo", "Mo", "Mo", "Mo", "Mo", "Mo", "C", "C", "C", "C", "C", "C", "C", "C", "C", "C", "C", "C", "Mo", "Mo", "Mo", "Mo", "Mo", "Mo", "Mo", "Mo", "Mo", "Mo", "Mo", "Mo", "Mo", "Mo", "Mo", "Mo", "Mo", "Mo", "Mo", "Mo", "Mo", "Mo", "Mo", "Mo", "C", "C", "C", "C", "C", "C", "C", "C", "C", "C", "C", "C", "Mo", "Mo", "Mo", "Mo", "Mo", "Mo", "Mo", "Mo", "Mo", "Mo", "Mo", "Mo", "Mo", "Mo", "Mo", "Mo", "Mo", "Mo", "Mo", "Mo", "Mo", "Mo", "Mo", "Mo", "C", "C", "C", "C", "C", "C", "C", "C", "C", "C", "C", "C", "Mo", "Mo", "Mo", "Mo", "Mo", "Mo", "Mo", "Mo", "Mo", "Mo", "Mo", "Mo", "Al", "Al", "Al", "Al", "Al", "Al", "Al", "Al", "Al", "Al", "Al", "Al", "Al", "Al", "Al", "Al", "Al", "Al", "Al", "Al", "Al", "Al", "Al", "Al", "Al", "Al", "Al", "Al", "Al", "Al", "Al", "Al", "Al", "Al", "Al", "Al", "Al", "Al", "Al", "Al", "Al", "Al", "Al", "Al", "Al", "Al", "Al", "Al", "Al", "Al", "Al", "Al", "Al", "Al", "Al", "Al", "Al", "Al", "Al", "Al", "Al", "Al", "Al", "Al"], "positions_angstrom": [[-3.366, -8.186, 5.5], [-3.366, -2.988, 5.5], [-3.366, -13.383, 5.5], [-7.199, -10.007, 5.5], [-7.199, -4.809, 5.5], [-7.199, -15.204, 5.5], [-0.824, -7.283, 6.356], [-0.824, -2.085, 6.356], [-0.824, -12.48, 6.356], [-4.656, -5.712, 6.356], [-4.656, -0.514, 6.356], [-4.656, -10.909, 6.356], [-2.696, -6.386, 5.951], [-2.696, -1.188, 5.951], [-2.696, -11.583, 5.951], [-6.528, -6.607, 5.952], [-6.528, -1.41, 5.952], [-6.528, -11.805, 5.952], [-0.053, -9.089, 7.166], [-0.053, -3.892, 7.166], [-0.053, -14.287, 7.166], [-3.885, -9.102, 7.166], [-3.885, -3.905, 7.166], [-3.885, -14.3, 7.166], [-1.97, -10.02, 7.127], [-1.97, -4.823, 7.127], [-1.97, -15.218, 7.127], [-5.802, -8.171, 7.127], [-5.802, -2.974, 7.127], [-5.802, -13.369, 7.127], [-6.932, -5.63, 8.102], [-6.932, -0.432, 8.102], [-6.932, -10.827, 8.102], [-3.101, -7.365, 8.102], [-3.101, -2.167, 8.102], [-3.101, -12.562, 8.102], [-0.57, -8.189, 8.992], [-0.57, -2.992, 8.992], [-0.57, -13.386, 8.992], [-4.404, -10.002, 8.992], [-4.404, -4.805, 8.992], [-4.404, -15.2, 8.992], [-5.556, -7.382, 9.909], [-5.556, -2.185, 9.909], [-5.556, -12.58, 9.909], [-1.724, -5.612, 9.909], [-1.724, -0.414, 9.909], [-1.724, -10.809, 9.909], [-7.485, -6.497, 9.95], [-7.485, -1.299, 9.95], [-7.485, -11.694, 9.95], [-3.652, -6.497, 9.95], [-3.652, -1.299, 9.95], [-3.652, -11.694, 9.95], [-4.81, -9.098, 10.858], [-4.818, -3.896, 10.866], [-4.814, -14.294, 10.866], [-0.979, -9.096, 10.861], [-0.984, -3.895, 10.863], [-0.981, -14.293, 10.862], [-6.748, -9.978, 10.881], [-6.753, -4.779, 10.891], [-6.749, -15.175, 10.886], [-2.914, -8.214, 10.882], [-2.921, -3.014, 10.89], [-2.918, -13.414, 10.883], [-4.075, -5.6, 11.8], [-4.08, -0.407, 11.811], [-4.075, -10.801, 11.803], [-0.247, -7.39, 11.802], [-0.248, -2.19, 11.805], [-0.246, -12.589, 11.806], [-5.344, -8.188, 12.704], [-5.356, -2.982, 12.722], [-5.345, -13.39, 12.722], [-1.507, -10.006, 12.714], [-1.518, -4.804, 12.713], [-1.52, -15.197, 12.717], [-6.502, -5.609, 13.612], [-6.503, -0.41, 13.626], [-6.488, -10.812, 13.603], [-2.662, -7.379, 13.612], [-2.678, -2.189, 13.623], [-2.657, -12.581, 13.606], [-4.578, -6.489, 13.683], [-4.581, -1.292, 13.714], [-4.562, -11.694, 13.693], [-0.741, -6.499, 13.696], [-0.751, -1.304, 13.693], [-0.731, -11.698, 13.7], [-1.902, -9.1, 14.533], [-1.917, -3.903, 14.544], [-1.92, -14.298, 14.537], [-5.735, -9.094, 14.517], [-5.75, -3.887, 14.543], [-5.749, -14.282, 14.55], [-7.658, -8.224, 14.568], [-7.681, -3.021, 14.592], [-7.665, -13.414, 14.6], [-3.818, -9.975, 14.579], [-3.845, -4.767, 14.581], [-3.845, -15.169, 14.604], [-1.168, -5.579, 15.533], [-1.214, -0.384, 15.532], [-1.177, -10.771, 15.546], [-4.994, -7.434, 15.515], [-5.034, -2.215, 15.572], [-5.01, -12.604, 15.545], [-9.934, -13.273, 16.32], [-7.248, -12.46, 17.174], [-7.426, -17.687, 17.1], [-6.164, -15.281, 16.354], [-4.424, -13.47, 17.932], [-11.056, -10.858, 17.173], [-8.656, -20.948, 18.128], [-6.215, -20.373, 16.379], [-5.0, -18.274, 18.215], [-11.08, -16.154, 17.135], [-8.23, -25.34, 17.888], [-7.171, -22.865, 17.052], [-3.545, -21.249, 17.069], [-10.085, -18.606, 16.39], [-6.067, -25.683, 16.312], [-10.006, -23.681, 16.331], [-9.837, -13.542, 19.641], [-7.937, -11.526, 19.784], [-9.616, -17.085, 19.515], [-8.422, -15.109, 17.982], [-6.492, -13.817, 19.493], [-4.089, -11.573, 19.774], [-10.632, -22.241, 19.497], [-7.714, -19.126, 19.694], [-6.745, -16.585, 19.474], [-4.194, -15.549, 19.674], [-10.225, -24.94, 19.52], [-7.887, -23.121, 19.673], [-5.708, -21.108, 19.35], [-3.039, -19.558, 19.34], [-6.011, -25.194, 19.67], [-4.629, -23.667, 18.034], [-7.846, -13.46, 21.755], [-5.929, -11.511, 21.755], [-7.846, -17.358, 21.755], [-5.929, -15.409, 21.755], [-4.013, -13.46, 21.755], [-9.762, -11.511, 21.755], [-7.846, -21.256, 21.755], [-5.929, -19.307, 21.755], [-4.013, -17.358, 21.755], [-9.762, -15.409, 21.755], [-7.846, -25.154, 21.755], [-5.929, -23.205, 21.755], [-4.013, -21.256, 21.755], [-9.762, -19.307, 21.755], [-4.013, -25.154, 21.755], [-9.762, -23.205, 21.755], [-9.762, -13.46, 23.75], [-7.846, -11.511, 23.75], [-9.762, -17.358, 23.75], [-7.846, -15.409, 23.75], [-5.929, -13.46, 23.75], [-4.013, -11.511, 23.75], [-9.762, -21.256, 23.75], [-7.846, -19.307, 23.75], [-5.929, -17.358, 23.75], [-4.013, -15.409, 23.75], [-9.762, -25.154, 23.75], [-7.846, -23.205, 23.75], [-5.929, -21.256, 23.75], [-4.013, -19.307, 23.75], [-5.929, -25.154, 23.75], [-4.013, -23.205, 23.75]]}, "work_of_adhesion_is_capped": "The calculated work to part is larger than the metal's own work of cohesion, so the work of adhesion is the latter. The work to part is the interface's, and a margin of under about 0.1 J/m² doesn't settle which would break first.", "notes_on_the_results": {"warnings": ["The first layer's atoms have moved sideways against one another by 0.9 Å in rms, so that layer has turned or rearranged under the rest of the film, and the results are for that structure. In PET-MAD this placing takes 3.53 J/m² to part, against a median of 3.52 for all 16.", "The ceramic's top, from which the height is taken, is at its highest Mo, and 0.27 Å above the bare face's. Of the atoms in its outer 1 Å, 12 of 12 Mo have risen by 0.12 to 0.27 Å and 6 of 6 C have sunk by 0.31 to 0.34 Å.", "In every placing that PET-MAD tried, some atom left its layer, so this interface is not abrupt.", "By PET-MAD's energies of known phases, these two would react, by 0.29 eV an atom. This is their contact before any new phase has grown."]}, "run_times": ["search of a film's placings with PET-MAD (172 atoms): 187 s on 16 vCPUs (Intel Xeon).", "r²SCAN+rVV10 relaxation of a slab, 7 runs (64 to 172 atoms): 32 to 631 s each on 16 vCPUs (AMD EPYC)."]}